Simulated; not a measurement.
{"formula": "Ag2Zn9Ga", "space_group": "P4/mmm", "property": "Bader charges", "method": {"name": "r²SCAN, with Bader's analysis of the density", "program": "our DFT code", "known_error": "In our tests on over 100 crystals, our DFT code's and VASP's mean charges of an element differed by 0.01 e in the median, and by about 0.3 e at most, in perchlorates, where our DFT code's match a calculation with all the electrons."}, "notes": ["Sites are numbered by element in the order of the structure's list, and are given only where an element's atoms differ by 0.05 e or more.", "A Bader charge is not an oxidation state: in a salt it's usually smaller, and in an alloy it also counts how the atoms share the space.", "Our own script averages the atoms' charges, and gives any maximum of the density on a bond between two like atoms of a non-metal or metalloid to those atoms.", "Electrons between the atoms, as in an electride, count as an atom's unless the density has a maximum there."], "structure": {"cell": {"a": 3.874, "c": 11.949}, "sites": [["Ag", "2g", 0, 0, 0.3313], ["Zn", "1c", 0.5, 0.5, 0], ["Zn", "2e", 0, 0.5, 0.5], ["Zn", "2h", 0.5, 0.5, 0.3367], ["Zn", "4i", 0, 0.5, 0.1653], ["Ga", "1a", 0, 0, 0]], "relaxed_in": "r²SCAN", "starting_structure": "a calculated one from the Alexandria database"}, "values": {"mean_charges_e": {"Ag": -0.36, "Zn": 0.09, "Ga": -0.14}, "charges_of_unlike_sites_e": {"Zn1": 0.03, "Zn2": 0.11, "Zn3": 0.15, "Zn4": 0.08}, "mean_basin_volumes_Å3": {"Ag": 17.9, "Zn": 14.1, "Ga": 16.4}}, "ground_state": {"method": "r²SCAN", "program": "our DFT code", "energy_above_hull_meV_per_atom": 64, "magnetic_order": "none"}, "run_times": {"this_property": ["Our DFT code, r²SCAN single point with Bader charges (12 atoms, 486 k-points): 29 s on 4 vCPUs (Intel Xeon)."]}}